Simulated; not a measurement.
{"formula": "BaZrF6", "space_group": "Cmme", "property": "point defect", "of": {"defect": "Co on Zr's site"}, "method": {"name": "r²SCAN supercell at one k-point, searched from several starting structures in PBEsol, corrected for its size, and set against HSE06's band edges", "program": "VASP 6.6.1, with our DFT code for the band edges and the permittivity, and pydefect 0.10.1 for the correction", "known_error": "Twenty-nine levels of Ti to Cu, nearly all in tetrahedral semiconductors, were 0.2 eV from measured ones on average, but both in gaps of over 3.5 eV were 0.8 too high; formation energies were 0.5 eV off for Schottky and Frenkel pairs, nearly all in halides, and a like calculation of neutral oxygen vacancies was 0.8 eV off."}, "notes": ["Charges from +3 to −3 were calculated, in a supercell of 96 atoms whose images lie 10.9 Å apart. There, at one mean-value k-point, away from Γ, VASP relaxed 37 defect structures with PBEsol, and then, with r²SCAN, the best at each charge that the defect held. A relaxation stops, often at its first step in the second functional, once it is predicted to gain under 4 meV more in the first or 8 meV in the second, and that gain is counted. One that runs out of steps may have up to 50 meV left. The size correction (after Kumagai and Oba) uses a static permittivity of 8.8 to 13.8 by axis.", "Only the nearest neighbours are listed, so longer bonds may be left out.", "The remaining notes are on the crystal's structure and ground state.", "A real form can lie above another if it is made at high pressure or temperature. DFT can also misrank two forms, as r²SCAN puts rutile above anatase, and hcp Co above bcc.", "The gap of a halide in r²SCAN is typically 25 to 35% too narrow, by our tests."], "caution": "Some of these results are doubtful; see the notes after them.", "values": {"stable_charges": null, "transition_levels": null, "formation_energy_with_fermi_level_at_valence_band_top_eV": null, "formation_energy_with_fermi_level_in_mid_gap_eV": null}, "structure": {"cell": {"a": 7.626, "b": 11.514, "c": 5.464}, "sites": [["Ba", "4g", 0, 0.25, 0.4377], ["Zr", "4a", 0.25, 0, 0], ["F", "8m", 0, 0.0658, 0.1586], ["F", "16o", 0.1924, 0.1265, 0.7518]], "relaxed_in": "r²SCAN", "starting_structure": "a measured one from the Crystallography Open Database"}, "ground_state": {"method": "r²SCAN", "program": "our DFT code", "energy_above_hull_meV_per_atom": 9, "magnetic_order": "none"}, "notes_on_the_results": {"notes": ["The band edges are HSE06's, by our DFT code, 8.7 eV apart. Aligned by the mean electrostatic potential, HSE06's valence-band top lies 1.04 eV below r²SCAN's, and its conduction-band bottom 0.49 eV above r²SCAN's, whose gap is 7.18 eV with the supercell's settings. Unless it is said below, a deep level stays put while those edges move, so its depth changes by that edge's shift.", "The defect's levels aren't settled, since at a charge of −3 a run didn't finish or didn't settle.", "The study goes on without counting those runs of the defect, so none of the numbers below is settled. That leaves no calculated state at a charge of −3, though one there may be stable. It may lie far lower, so any formation energy below may be far too high, and any charge beyond those that were calculated is a guess. As the Fermi level rises through the gap, the defect's charge goes from +2 to +1, then 0, then −1, then −2. (+2/+1) lies 1.21 eV above the valence-band top and 7.50 eV below the conduction-band bottom. (+1/0) lies 1.47 eV above the valence-band top and 7.25 eV below the conduction-band bottom. (0/−1) lies 2.59 eV above the valence-band top and 6.13 eV below the conduction-band bottom. (−1/−2) lies 4.82 eV above the valence-band top and 3.89 eV below the conduction-band bottom.", "At a charge of −1, with four unpaired electrons and 82% of the atoms' spin on one Co, it has 6 F at 1.90 to 2.02 Å, where Zr had 8 F at 2.04 to 2.23 Å (of which 2 F are now 3.00 Å away), and 2 F atoms have moved 1.0 Å away from the defect's site. At a charge of −2, with three unpaired electrons and 94% of the atoms' spin on one Co, it has 6 F at 2.03 to 2.16 Å, where Zr had 8 F at 2.04 to 2.23 Å (of which 2 F are now 2.97 Å away), and 2 F atoms have moved 1.0 Å away from the defect's site. At a charge of 0, with one unpaired electron and 80% of the atoms' spin on one Co, it has 6 F at 1.76 to 1.83 Å, where Zr had 8 F at 2.04 to 2.23 Å (of which 2 F are now 3.16 Å away), and lies 0.3 Å off the site, and 2 F atoms have moved 1.2 Å away from the defect's site. At a charge of +1, with two unpaired electrons and 47% of the atoms' spin on one Co, it has 6 F at 1.72 to 1.82 Å, where Zr had 8 F at 2.04 to 2.23 Å (of which 2 F are now 3.09 Å away), and lies 0.6 Å off the site, and 2 F atoms have moved 0.6 to 0.7 Å towards the defect's site. At a charge of +2, with three unpaired electrons and 55% of the atoms' spin on one Co and one F, it has 6 F at 1.74 to 1.80 Å, where Zr had 8 F at 2.04 to 2.23 Å (of which 2 F are now 3.00 to 3.18 Å away), and lies 0.5 Å off the site, and 2 F atoms have moved 0.7 to 0.8 Å towards the defect's site.", "Formation energy, not settled: 0.35 eV with the Fermi level in mid-gap (−0.56 eV at the valence-band top and −7.90 eV at the conduction-band bottom), under the conditions of growth that favour the defect most, with chemical potentials, counted from the elements at 0 K, of −5.55 eV for Co and −15.87 eV for Zr, in equilibrium with solid BaCoF₆ (structure by analogy). Where the energy is below zero, the defect would form until it had moved the Fermi level.", "At a charge of −2 the defect can capture a hole from the valence-band top, which frees 4.82 eV. Its luminescence isn't settled, since its levels aren't, so these numbers are only for information. The atoms then move, by 2.9 amu^½ Å in mass-weighted distance, and give 1.58 eV to phonons, so the emission peaks at 3.24 eV. Of that relaxation, 0.57 eV is the correction for the cell's size, mostly for the ions' polarisation beyond it. The motion and its forces are only those within the cell. By the forces that set off that motion, the phonons' mean energy is 51 meV, and so the Huang–Rhys factor is 31. That makes the band 0.67 eV wide at half its height in the cold, and 0.77 eV at 300 K. The two states' parabolas cross 1.7 eV up, which is the classical barrier to capture without light. Any error in HSE06's gap passes into these energies.", "At a charge of −3 at least one starting structure didn't settle, or rearranged the whole cell, and is left out. Where Co has a partly filled d or f shell, its levels are less sure, since r²SCAN misplaces such a shell. At a charge of +3 a state with two unpaired electrons lay lowest in PBEsol, but had some of its charge in a band. So the one that was kept, with no unpaired electrons, may be an excited state, and that charge more stable than it seems.", "The remaining notes are on the crystal's structure and ground state.", "The crystal lies 9 meV per atom above another structure of this formula, a measured one (COD 2106543) in space group P2_1/c."]}, "run_times": {"this_property": ["Our DFT code, r²SCAN single point (16 atoms, 48 k-points): 11 s on 4 vCPUs (AMD EPYC).", "Our DFT code, HSE06 single point with band energies (16 atoms, 36 k-points, bands at 3 k-points): 67 s on 16 vCPUs (AMD EPYC).", "Our DFT code, r²SCAN single point with band energies (16 atoms, 90 k-points, bands at 4 k-points): 16 s on 4 vCPUs (AMD EPYC).", "Our DFT code, r²SCAN DFPT Γ-point phonons, permittivity and Born charges with their ground state (16 atoms, 48 k-points, further k-points of its own for the field's response): 29 s on 16 vCPUs (AMD EPYC).", "pydefect, finite-size charge corrections, 36 runs: 2 to 4 s each on 4 vCPUs, summing to 92 s.", "Its runs, timed or not, include those on the perfect crystal, and any on an element, but not those behind its hull of competing phases."]}}